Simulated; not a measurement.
{"formula": "Tl2UBr4F2", "space_group": "C2/m", "property": "effective masses", "method": {"name": "r²SCAN+U without spin–orbit coupling or phonons, as the bare bands' conductivity masses, averaged over each edge's carriers at 300 K", "program": "The DFT code and BoltzTraP2 26.3.1"}, "notes": ["A carrier's mass is the harmonic mean over directions.", "The distance to the next band is the least at one k-point, among the states within 0.1 eV of the edge.", "A density-of-states mass is that of one band with both spins which would hold as many carriers.", "The moments are held in their order, which a real crystal may have lost at 300 K. Another order, even of nearly the same energy, can halve or double a heavy mass.", "Values are capped at 50 mₑ. A heavier mass is only rough, and the interpolation's noise can make it far too light.", "These masses can depend strongly on the U, and with the same U two codes differed by a quarter in one of our tests. Real carriers in such a crystal may hop as small polarons, which are left out.", "In reality an actinide's 5f bands are much changed by spin–orbit coupling and by correlation, which are left out, so the figures for any edge that is made of them are only a rough guide.", "Coordinates of k are in the reciprocal axes of the conventional cell.", "The remaining notes are on the crystal's structure and ground state.", "The ground state's moments on uranium are the spins alone, without the orbital moments that spin–orbit coupling brings. The real moments on uranium, and their order, may be quite different, or they may vanish.", "In our tests on UO₂, CeO₂ and CeF₃, the gap in r²SCAN+U was about 1 to 3 eV too narrow (against the measured gaps in Chen and Kaltsoyannis, J. Phys. Chem. C 126, 11426, 2022; Lukens et al., Chemical Science, 2023; and Itoh et al., Journal of Luminescence, 2009).", "With spin–orbit coupling a gap in r²SCAN+U is usually too narrow, so it needn't be nearer the real one than the gap without.", "r²SCAN+U can choose the wrong magnetic order, or give one to a crystal that really has none."], "caution": "Some of these results are doubtful; see the notes after them.", "values": {"electron_mass_mₑ": 46, "electron_masses_by_direction_mₑ": {"at 15° from [10−1]": 33, "along b": 44, "at 24° from [101]": "over 50"}, "electron_density_of_states_mass_mₑ": 13, "effective_density_of_conduction_states_at_300_K_per_cm3": 1.2e+21, "conduction_bottom_at": "zone-boundary point k = (1, 0, 0)", "distance_to_the_next_conduction_band_of_its_spin_eV": 0.0, "distance_to_the_conduction_bottom_of_the_other_spin_eV": 0.57, "hole_mass_mₑ": 7.9, "hole_masses_by_direction_mₑ": {"along b": 4.1, "at 31° from [101]": 12, "at 8° from [10−1]": 20}, "hole_density_of_states_mass_mₑ": 3.8, "effective_density_of_valence_states_at_300_K_per_cm3": 1.9e+20, "valence_top_at": "zone-boundary point k = (0, 0, 0.5)", "distance_to_the_next_valence_band_of_its_spin_eV": 0.15, "distance_to_the_valence_top_of_the_other_spin_eV": 1.02}, "structure": {"cell": {"a": 11.899, "b": 7.986, "c": 5.695, "beta": 96.46}, "sites": [["Tl", "4i", 0.3342, 0, 0.71], ["U", "2a", 0, 0, 0], ["Br", "8j", 0.1156, 0.259, 0.7763], ["F", "4i", 0.1318, 0, 0.2671]], "relaxed_in": "r²SCAN+U (U = 1 eV on uranium)", "starting_structure": "a calculated one from the Alexandria database"}, "ground_state": {"method": "r²SCAN+U", "program": "dft", "energy_above_hull_meV_per_atom": 45, "magnetic_order": "ferromagnetic", "kind_of_order_is_decided_in_this_method": false}, "notes_on_the_results": {"notes": ["Electrons, whose edge lies at the zone-boundary point k = (1, 0, 0): 33.4 mₑ at 15° from [10−1], 43.9 along b and 84 at 24° from [101], with a harmonic mean of 46.4. Their density-of-states mass, that of one band with both spins which would hold as many carriers as all their valleys do, is 13.4 mₑ. At the edge's own wavevector, the next band of its spin lies 0.04 eV higher. Among the states within 0.1 eV of the edge, that vertical distance falls to zero. The other spin's edge lies about 0.57 eV higher.", "The remaining notes are on the crystal's structure and ground state.", "The magnetic order is undecided, since the lowest states are too close to rank with confidence.", "The gap depends on the order: in r²SCAN+U and on the same k-points, another state, with opposed spins and no net moment, has a gap that is 0.06 eV wider."], "on_the_method": {"known_error": "We have no test on magnets or on bands as narrow as its electrons' and holes', whose masses depend strongly on the functional and the U, and whose real carriers often hop as small polarons."}}, "run_times": {"this_property": ["r²SCAN+U single point with band energies, 4 runs (9 atoms, 180 k-points, spin-polarised): from 52 s (bands at 57 k-points) to 86 s (bands at 320 k-points) on 16 vCPUs (Intel Xeon), summing to 5.0 min.", "BoltzTraP2, band interpolation and Boltzmann transport (9 atoms, 6 bands, 300 irreducible k-points): 5 s on 4 vCPUs (AMD EPYC).", "Together these used 81 vCPU-minutes."]}}